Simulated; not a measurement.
{"material": "amorphous Ta₈₇Ti₇Ga₆ oxide", "family": "optical oxide films and glasses", "design": {"base": "Ta", "second": "Ti", "second_percent": 7, "third": "Ga", "third_percent": 6, "fourth": null, "fourth_percent": 0}, "nominal_atomic_percent": {"Ga": 1.76, "O": 70.63, "Ta": 25.55, "Ti": 2.06}, "method": "One cell of this glass, which learned potentials quenched from the melt and DFT then relaxed. One cell's values scatter about the glass's. Springs kept the hot anions from pairing. So fast a quench leaves more disorder than a real glass has, and the composition may really crystallise or unmix. VASP then calculated the cells in r²SCAN+rVV10 at one k-point, without spin. A cell counts as relaxed if no force is over 0.15 eV/Å. A learned potential proposes how the ions follow a strain or a field, and directions in which it slides are pinned. That can leave one cell's modulus a fifth too high. The moduli are Voigt's averages, an upper bound. Neighbours are counted within 1.32 times the cation's usual distance to its three nearest anions, and their means are over the cations. The mean bond length averages each kind of bond's median. The formation energy is from the elements' crystals and molecules, whose runs had their own cutoff and k-meshes, with no correction. The electrons' responses are plain r²SCAN's. The spectrum is of independent electrons on a finer mesh, with the empty bands raised by HSE06's shift. Tauc's line is fitted where α is 30,000 to 200,000 per cm, and no gap is given where it ends well below the cells' lowest transitions. The index is at 633 nm, from ε∞ in a finite field, with that spectrum's dispersion.", "check_against_measurements": {"summary": "Against measurements on dense films and bulk glasses of oxides and oxynitrides, this method's mean error, and its root-mean-square error in a change, were: density 1% low and 5% (45 cases); Young's modulus 18% low and 21% (29 cases); index 1% high and 3% (34 cases); dielectric constant κ 3% low and 37% (76 cases); Tauc gap 13% low and 23% (31 cases, and 1 with no value). Over amorphous materials of all sorts, they were 1% high and 2% for 50 bond lengths, and 1% high and 13% for 53 coordination numbers. No formation energy or thermal conductivity was compared.", "properties": {"density": {"bar": "met", "least_change_taken_as_resolved": "12%"}, "Young's modulus": {"bar": "missed, with an error in a change of 21% (23% among films), against a bar of 11% and 64% for predicting no change", "least_change_taken_as_resolved": "26%"}, "refractive index": {"bar": "missed, with an error in a change of 4.1% among films, against a bar of 3.5% and 19% for predicting no change", "least_change_taken_as_resolved": "7%"}, "dielectric constant κ": {"bar": "missed, with an error in a change of 37% (45% among films), against a bar of 15% and 90% for predicting no change", "least_change_taken_as_resolved": "57%"}, "Tauc gap": {"bar": "missed, with an error in a change of 23%, against a bar of 9% and 39% for predicting no change", "least_change_taken_as_resolved": "26%"}, "mean bond length": {"bar": "missed, with an error in a change of 2.7% among films, against a bar of 2% and 22% for predicting no change", "least_change_taken_as_resolved": "4%"}, "mean coordination number": {"bar": "missed, with an error in a change of 13% (15% among films), against a bar of 10% and 69% for predicting no change", "least_change_taken_as_resolved": "17%"}}}, "atoms_in_the_cell": {"Ga": 2, "O": 72, "Ta": 26, "Ti": 2}, "density_g_per_cm3": 6.864, "youngs_modulus_gpa": 82.604, "mean_coordination": 5.5, "mean_bond_length_angstrom": 1.935, "formation_energy_ev_per_atom": -2.975, "static_dielectric_constant": 18.422, "refractive_index": 2.064, "tauc_gap_ev": 4.484, "bulk_modulus_gpa": 52.707, "shear_modulus_gpa": 33.34, "electronic_dielectric_constant": 4.083, "hse06_gap_between_levels_at_gamma_ev": 4.693, "failures": [], "structure_from_the_learned_potential": {"cubic_cell_side_angstrom": 11.617, "positions_angstrom": {"Ga": [[5.717, 10.125, 0.466], [8.915, 2.672, 9.7]], "O": [[1.111, 0.486, 11.208], [4.824, 7.214, 3.784], [3.631, 11.129, 5.665], [2.873, 9.102, 3.594], [10.843, 1.658, 5.647], [8.497, 6.867, 10.197], [9.351, 4.489, 9.822], [10.557, 1.719, 9.754], [6.514, 1.212, 4.108], [8.036, 2.508, 5.654], [2.709, 5.801, 5.341], [9.367, 3.856, 3.527], [1.614, 2.934, 10.656], [8.315, 6.37, 2.957], [2.77, 8.154, 8.703], [0.35, 4.805, 2.364], [11.055, 7.386, 10.204], [4.195, 5.786, 7.443], [0.117, 2.271, 1.213], [1.242, 8.469, 1.221], [4.301, 4.286, 4.182], [9.772, 7.959, 5.927], [0.927, 2.137, 7.876], [2.816, 3.175, 6.457], [6.51, 3.806, 3.157], [5.838, 0.063, 11.128], [11.431, 10.063, 4.635], [3.936, 8.347, 6.326], [8.843, 5.76, 7.511], [5.618, 3.436, 6.529], [9.452, 4.779, 0.849], [4.994, 4.712, 1.197], [9.069, 10.593, 9.435], [8.643, 1.506, 8.15], [9.971, 11.008, 6.679], [6.444, 5.212, 10.602], [7.846, 2.041, 10.989], [4.792, 7.083, 10.078], [3.485, 6.757, 0.661], [0.949, 9.433, 10.404], [10.889, 6.354, 3.992], [5.402, 9.228, 8.134], [2.76, 3.581, 1.704], [4.809, 10.921, 3.329], [6.669, 9.077, 10.873], [0.303, 11.392, 8.728], [1.153, 7.558, 5.104], [6.864, 11.032, 1.737], [2.012, 11.449, 2.344], [7.196, 9.057, 3.403], [0.745, 4.033, 5.038], [7.051, 7.007, 5.301], [6.156, 10.357, 5.602], [2.325, 6.629, 2.999], [6.263, 7.2, 1.433], [7.29, 3.548, 8.557], [0.317, 5.039, 11.243], [11.134, 10.402, 0.987], [6.549, 6.616, 8.086], [10.558, 7.006, 1.029], [0.588, 9.132, 7.298], [9.416, 9.071, 11.467], [1.714, 1.027, 4.966], [8.188, 8.623, 8.099], [8.161, 1.719, 2.083], [3.806, 1.78, 3.456], [8.635, 11.328, 4.25], [5.853, 0.708, 7.419], [3.177, 10.793, 8.254], [5.428, 2.126, 1.348], [4.186, 9.355, 1.038], [11.01, 0.605, 3.031]], "Ta": [[10.27, 5.841, 11.031], [8.225, 7.306, 6.765], [10.394, 0.038, 4.694], [6.67, 10.979, 3.843], [6.727, 7.332, 3.401], [6.844, 1.168, 0.657], [2.931, 8.172, 1.793], [1.008, 5.657, 4.037], [3.233, 7.654, 4.79], [9.877, 5.389, 2.587], [11.302, 8.656, 0.064], [6.972, 2.262, 7.132], [7.809, 2.656, 3.643], [3.186, 0.105, 3.869], [4.522, 7.499, 8.299], [1.682, 9.729, 8.701], [5.272, 6.241, 0.197], [10.034, 0.088, 8.361], [0.99, 2.369, 6.005], [1.161, 3.692, 0.734], [4.537, 3.389, 2.521], [4.023, 4.445, 6.068], [4.865, 10.704, 7.019], [0.477, 0.308, 1.384], [8.262, 8.848, 10.044], [7.576, 5.401, 9.131]], "Ti": [[11.449, 8.638, 5.732], [0.757, 1.574, 9.711]]}}, "structure_relaxed_by_dft": {"cubic_cell_side_angstrom": 11.38, "positions_angstrom": {"Ga": [[5.699, 9.607, 0.406], [8.598, 2.392, 9.475]], "O": [[1.166, 0.527, 10.896], [4.549, 7.357, 3.45], [3.525, 10.946, 5.499], [2.651, 9.017, 3.508], [10.559, 1.355, 6.041], [8.068, 6.551, 10.071], [9.1, 4.267, 9.536], [10.329, 1.637, 9.407], [6.752, 1.143, 5.01], [8.156, 3.018, 5.758], [2.444, 5.657, 5.372], [9.252, 3.609, 3.163], [1.726, 3.007, 10.345], [7.934, 6.099, 2.652], [2.712, 7.937, 8.756], [0.354, 4.839, 2.214], [10.337, 7.492, 9.906], [3.905, 5.552, 7.483], [0.274, 2.439, 1.081], [1.12, 8.123, 1.192], [4.306, 4.566, 4.201], [9.481, 7.677, 5.667], [0.935, 2.483, 7.775], [2.811, 2.847, 6.09], [6.412, 3.555, 3.473], [5.424, 0.011, 11.124], [11.303, 9.721, 4.223], [3.766, 8.091, 6.238], [8.584, 5.5, 7.349], [5.491, 3.37, 6.468], [9.308, 4.492, 0.644], [5.387, 5.153, 1.779], [9.331, 10.203, 9.091], [8.376, 1.171, 7.839], [10.107, 10.281, 6.4], [6.051, 4.883, 10.401], [7.852, 1.68, 10.98], [4.909, 7.183, 9.941], [3.432, 6.496, 0.614], [0.759, 9.308, 10.21], [10.422, 6.046, 3.963], [5.389, 8.937, 7.885], [2.93, 3.836, 1.515], [4.923, 11.111, 3.232], [6.699, 9.142, 10.288], [0.522, 11.313, 8.33], [0.934, 7.413, 4.917], [6.83, 10.53, 1.634], [2.092, 0.035, 2.201], [7.162, 8.857, 3.434], [0.535, 3.845, 4.904], [6.717, 6.713, 5.063], [6.057, 10.091, 5.394], [2.262, 6.43, 2.993], [6.161, 7.615, 1.144], [7.083, 3.196, 8.494], [0.37, 5.185, 10.803], [10.952, 10.296, 1.052], [6.291, 6.306, 7.822], [10.171, 6.805, 0.981], [0.737, 8.838, 7.132], [9.049, 9.002, 0.117], [1.351, 0.826, 4.791], [8.042, 8.325, 7.845], [7.446, 1.178, 2.62], [3.684, 2.045, 3.554], [8.721, 11.05, 4.247], [5.65, 0.608, 7.393], [3.194, 10.533, 8.104], [5.366, 2.354, 1.315], [3.968, 9.18, 0.915], [10.769, 0.866, 2.905]], "Ta": [[9.941, 5.678, 10.657], [7.937, 7.006, 6.543], [10.525, 0.018, 4.545], [6.808, 10.802, 3.715], [6.468, 7.193, 3.213], [6.574, 1.002, 0.764], [2.852, 7.971, 1.76], [0.846, 5.545, 4.009], [2.971, 7.525, 4.677], [9.614, 5.313, 2.349], [10.933, 8.587, 0.142], [6.838, 2.045, 6.788], [7.835, 2.59, 3.911], [3.201, 0.274, 3.774], [4.392, 7.318, 8.142], [1.674, 9.543, 8.565], [5.261, 6.242, 0.186], [9.997, 0.047, 7.898], [0.94, 2.32, 5.921], [1.286, 3.893, 0.577], [4.566, 3.58, 2.551], [3.901, 4.323, 6.019], [4.805, 10.416, 6.83], [0.534, 0.488, 1.303], [8.341, 8.591, 9.777], [7.268, 5.091, 8.931]], "Ti": [[11.032, 8.603, 5.654], [0.782, 1.661, 9.458]]}}, "run_times": ["melt and quench on the learned potential PET-MAD-S 1.6 (with VASP's single points, to correct its pressure), 6 runs (96 to 102 atoms): 6,695 to 10,272 s each on 4 vCPUs (AMD EPYC).", "r²SCAN+rVV10 relaxation in VASP, 6 runs (96 to 102 atoms): 928 to 8,826 s each on 16 vCPUs (AMD EPYC).", "r²SCAN response to a field in VASP, 4 runs (102 atoms): 2,406 to 5,159 s each on 16 vCPUs (AMD EPYC).", "r²SCAN+rVV10 force constants in VASP, 4 runs (102 atoms): 1,341 to 2,091 s each on 16 vCPUs (AMD EPYC, Intel Xeon).", "r²SCAN+rVV10 elastic constants in VASP, 5 runs (96 to 102 atoms): 1,545 to 3,470 s each on 16 vCPUs (AMD EPYC, Intel Xeon).", "HSE06 levels in VASP, 4 runs (102 atoms): 225 to 790 s each on 16 vCPUs (AMD EPYC, Intel Xeon).", "r²SCAN optical spectrum in VASP, 4 runs (102 atoms): 664 to 1,848 s each on 16 vCPUs (AMD EPYC).", "r²SCAN+rVV10 elastic constants in VASP, with no result: 2,531 s on 16 vCPUs (AMD EPYC).", "r²SCAN response to a field in VASP (again, by damped steps, as the Born charges had missed their sum rule) (102 atoms): 4,313 s on 16 vCPUs (AMD EPYC)."]}